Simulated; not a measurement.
{"formula": "CeAuIn", "space_group": "P-62m", "property": "surface energy and work function", "of": {"face": "(1 0 -1 0)", "termination": "Ce, with Au at 0.55 Å beneath it as cut"}, "method": {"name": "r²SCAN on a slab", "program": "dft"}, "notes": ["The cut breaks 12.1 Ce–Au (3.17 Å), 12.1 Ce–In (3.38 Å) and 6.0 Au–In (2.98 Å) bonds per nm², for the two new faces together.", "The slab is bare and stoichiometric. A learned potential (PET-OMat) chose its cut and starting positions, from which r²SCAN relaxed it.", "The values leave out spin–orbit coupling.", "The remaining notes are on the crystal's structure and ground state.", "r²SCAN leaves the 4f electron of trivalent Ce at the Fermi level, which can make an insulator a metal. A partly filled 4f shell has several states in r²SCAN, and a calculation can end in one that is up to 0.1 eV per atom above the lowest.", "r²SCAN can give a metal moments that are too large, or that the real one lacks, and can choose the wrong order."], "caution": "Some of these results are doubtful; see the notes after them.", "structure": {"cell": {"a": 7.766, "c": 4.269}, "sites": [["Ce", "3f", 0.4146, 0, 0], ["Au", "1a", 0, 0, 0], ["Au", "2d", "1/3", "2/3", 0.5], ["In", "3g", 0.7523, 0, 0.5]], "relaxed_in": "r²SCAN", "starting_structure": "a measured one from the Crystallography Open Database", "slab": {"atoms": 18, "thickness_A": 13.5, "surface_cell": {"a": 4.27, "b": 7.77, "gamma": 90.0}}}, "values": {"surface_energy_J_per_m2": null, "work_function_eV": null}, "ground_state": {"method": "r²SCAN", "program": "dft", "energy_above_hull_meV_per_atom": 0, "magnetic_order": "ferromagnetic", "kind_of_order_is_decided_in_this_method": false}, "notes_on_the_results": {"notes": ["The slab, or the cell that it's set against, may not have kept the crystal's state of spins and orbitals. So its figures are unreliable, and none is given as a value.", "The remaining notes are on the crystal's structure and ground state.", "One compound that might be among its lowest competing phases, Ce₂Au₃In₅ (space group Pnma, with 80 atoms in its primitive cell), went uncalculated, so the energy above the hull may be too low.", "The magnetic order is undecided, since the lowest states are too close to rank with confidence.", "The magnetic order is in doubt, since the runs that ranked the orders may have filled the orbitals differently."], "on_the_method": {"known_error": "None applies, since it gives no value."}}, "run_times": {"this_property": ["The learned potential PET-OMat, first guess at the structure, which DFT may not use (9 atoms): 8 s on 4 vCPUs (AMD EPYC).", "The learned potential PET-OMat, screening and relaxations of candidate slabs, 3 runs (at most 96 atoms): from 33 s (1 face) to 3.5 min (11 faces) on 16 vCPUs, summing to 4.7 min.", "r²SCAN relaxation in a fixed cell, with its SCF unconverged, 5 runs (spin-polarised, cell with vacuum): from 7.1 min (27 atoms, 25 k-points) to 88 min (36 atoms, 25 k-points) on 16 vCPUs, summing to 3.4 h.", "r²SCAN relaxation in a fixed cell, with its SCF unconverged, 2 runs (72 atoms, 15 k-points, spin-polarised, cell with vacuum): 2.7 to 3.7 h each on 32 vCPUs (AMD EPYC).", "r²SCAN relaxation in a fixed cell (36 atoms, 25 k-points, spin-polarised, cell with vacuum, 6 steps): 3.8 h on 32 vCPUs (AMD EPYC).", "r²SCAN relaxation in a fixed cell, 2 runs (spin-polarised, cell with vacuum, 4 steps): 49 min (18 atoms, 45 k-points) and 55 min (27 atoms, 25 k-points) on 16 vCPUs (AMD EPYC).", "r²SCAN single point, with its SCF unconverged, 3 runs (spin-polarised): from 16 min (18 atoms, 91 k-points, cell with vacuum) to 1.7 h (36 atoms, 49 k-points, cell with vacuum) on 16 vCPUs (AMD EPYC), summing to 2.3 h.", "r²SCAN single point, 3 runs (spin-polarised): from 24 min (9 atoms, 1,127 k-points) to 3.4 h (36 atoms, 49 k-points, cell with vacuum) on 32 vCPUs, summing to 4.3 h.", "r²SCAN single point, 3 runs (spin-polarised): from 2.4 min (9 atoms, 784 k-points) to 71 min (27 atoms, 49 k-points, cell with vacuum) on 16 vCPUs (AMD EPYC), summing to 85 min.", "r²SCAN relaxation in a fixed cell, out of memory, 2 runs (spin-polarised, cell with vacuum): 4 s (72 atoms, 15 k-points) and 4 s (36 atoms, 25 k-points) on 32 vCPUs.", "Together these used 605 vCPU-hours.", "These runs were for 5 cuts of its faces together."]}}